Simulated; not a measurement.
{"material": "A free film of monoclinic (P2₁/c) ZrO2 with (111) faces, 3 layers of cations thick, at its crystal's own lattice, with 4 × (H2O taken up) on each face of the cell", "series": ["A free film of monoclinic (P2₁/c) ZrO2 with (111) faces, 3 layers of cations thick, at its crystal's own lattice, with both faces ended alike. What changes is the ending.", "A free film of monoclinic (P2₁/c) ZrO2 with (111) faces, at its crystal's own lattice, with 4 × (H2O taken up) on each face of the cell. What changes is the thickness.", "A free film of a compound in the phase monoclinic (P2₁/c) with (111) faces, 3 layers of cations thick, at its crystal's own lattice, with 4 × (H2O taken up) on each face of the cell. What changes is the compound.", "A free film of ZrO2 with faces that come from the fluorite cube's {111}, 3 layers of cations thick, at its crystal's own lattice, with 4 × (H2O taken up) on each face of the cell. What changes is the phase and its face."], "method": "Plane-wave PAW DFT in VASP 6.6.1, with static nuclei and a 600 eV cutoff, on a neutral periodic film of Zr12O32H16 with 14 Å of vacuum and a dipole correction. It was cut from the crystal's r²SCAN+rVV10 structure (indexed on a cell of 5.130, 5.234 and 5.291 Å at 90.0°, 99.1° and 90.0°), with a face of 7.328 × 7.442 Å at 115.0°. Energies are on a 1×2 k-mesh that is shifted off Γ. Levels are on a 2×2 one with Γ, which can miss a band's edge, and so are HSE06's energies, as differences from r²SCAN+rVV10's. One-shot HSE06 is HSE06's energy and levels on r²SCAN+rVV10's orbitals, without self-consistency. There is no vibrational energy, substrate or electrode. The learned potential PET-MAD, with an electrostatic term of ours, relaxed 723 arrangements of a face on 1 cut of the crystal, with the inside held, and then 48 whole films. It also relaxed 3 starts made from the forms that like films take at another thickness or strain, in a smaller cell or in a like compound. With steps from PET-MAD, r²SCAN+rVV10 relaxed 3 structures, and this is the lowest that keeps the phase. The others ended +0.05 and +0.08 eV from it. No larger cell was searched, and no other phase unless this film or a like one fell into it. Every atom was free, with no symmetry. The other functionals' values are single points on that structure and on its crystal's. By our own marks, a film keeps its phase if at most a twentieth of its middle layers' bonds break, as few are new, and as vectors they lie within 0.42 Å of the crystal's on average. A bond that moves by over 1.2 Å counts as broken.", "known_errors": ["r²SCAN+rVV10's adsorption energies of water, with no vibrations, against 10 heats measured on oxides' powders: 39% off on average (our mark is 25%), and 10 are too large in size; the changes between them are 59% off (mark 50%), and 26 of 33 go the right way. This missed our marks.", "r²SCAN+rVV10's adsorption energies of water and ammonia, with no vibrations, against 6 from thermal desorption off single faces of TiO2 and MgO: 24% off on average (our mark is 25%), and 5 are too large in size; the changes between them are 40% off (mark 50%), and 6 of 6 go the right way. This met our marks.", "r²SCAN+rVV10's surface energies with water, against 7 measured on powders: 62% off on average (our mark is 25%), and 0 are too large in size; the changes between them are 92% off (mark 50%), and 13 of 17 go the right way. This missed our marks.", "The crystals' ionisation energies in HSE06, one-shot or self-consistent, against 9 from photoemission on oxides and GaN: 7% off on average (our mark is 10%), and 3 are too large in size; the changes between them are 71% off (mark 50%), and 24 of 27 go the right way. This missed our marks.", "A search with twice the effort, from another seed, found a lower form, by over 0.02 J/m², in 3 of 34 films with an ending or moved ions that keep their phase. The largest gain was 0.09 J/m², or 8% of their mean surface energy.", "The records give the forms so found, but a film with no such start may have missed as much.", "With hydrogen on the faces, the levels depend on which of several nearly tied arrangements is lowest. In 33 of our first 94 watered films with several forms, those within 0.1 eV of each other differed by over 0.5 eV in the vacuum's step, and by up to 1.9 eV, or 30% of an ionisation energy.", "In PBEsol, Quantum ESPRESSO's energies for each area differ from VASP's by 1.1% on average, in 82 of our bare films.", "On average over the 319 of our bare ZrO2 films that had both, one-shot HSE06 differs from self-consistent HSE06 by 0.2% in the energy for each area, +0.05 eV (+0.6%) in the ionisation energy and +0.12 eV (+2.4%) in the gap."], "thickness_at_the_crystal's_density_nm": 0.85, "r²SCAN+rVV10_phase": "Of the 56 bonds that its middle has as cut, it has broken 0, and it has made 0 new. As vectors they lie 0.14 Å from the crystal's. The coordination there is 6.6. So it keeps its phase.", "energies": {"about": "The film's energy over that of its crystal and the gases, for the area of its two faces, so it's their mean. The cell takes up 8 H2O, as free molecules at 0 K.", "surface_energy_J_per_m2": {"r²SCAN+rVV10": -0.173, "r²SCAN": -0.199, "PBEsol": -0.234, "LDA": -0.516, "one-shot HSE06": -0.077, "HSE06": -0.083}, "the_compound's_usual_phase": "monoclinic (P2₁/c)", "the_film's_energy_over_that_phase's_crystal_and_the_gases_meV_per_cation": {"r²SCAN+rVV10": -89.1, "r²SCAN": -102.5, "PBEsol": -120.2, "LDA": -265.1, "one-shot HSE06": -39.7, "HSE06": -42.9}, "coverage": "8.09 × (H2O taken up) per nm²", "energy_of_the_change_from_the_bare_film_eV": {"for": "each (H2O taken up)", "r²SCAN+rVV10": -1.321, "r²SCAN": -1.174, "PBEsol": -1.157, "LDA": -1.556, "one-shot HSE06": -1.006, "HSE06": -1.01, "methods_agree_on_the_sign": "yes"}}, "r²SCAN+rVV10_stress": {"about": "The film's stress beyond its crystal's, as the mean of its two faces. It's positive where a face would shrink, and x is along the cell's first axis.", "surface_stress_N_per_m": {"xx": 1.21, "yy": -0.57, "xy": -0.46}}, "levels_eV": {"the_top's_vacuum_over_the_bottom's": {"r²SCAN+rVV10": 0.0, "r²SCAN": 0.0, "PBEsol": 0.0, "LDA": 0.0, "HSE06": 0.0}, "about_the_edges": "Against the vacuum beside each face. The film's own edges are its last filled and first empty levels, wherever in the film they lie. The crystal's edges are those of the bulk, placed by the mean potential at the middle layers' cations, so they leave out surface states and confinement.", "the_film's_own_edges": {"r²SCAN+rVV10": {"top": {"ionisation_energy": 6.41, "electron_affinity": 1.9}, "bottom": {"ionisation_energy": 6.42, "electron_affinity": 1.9}, "gap": 4.51}, "one-shot HSE06": {"top": {"ionisation_energy": 7.16, "electron_affinity": 1.42}, "bottom": {"ionisation_energy": 7.16, "electron_affinity": 1.42}, "gap": 5.74}, "HSE06": {"top": {"ionisation_energy": 7.13, "electron_affinity": 1.5}, "bottom": {"ionisation_energy": 7.14, "electron_affinity": 1.5}, "gap": 5.64}}, "the_crystal's_edges": {"r²SCAN+rVV10": {"top": {"ionisation_energy": 6.37, "electron_affinity": 2.22}, "bottom": {"ionisation_energy": 6.37, "electron_affinity": 2.22}, "gap": 4.15}, "one-shot HSE06": {"top": {"ionisation_energy": 7.1, "electron_affinity": 1.79}, "bottom": {"ionisation_energy": 7.1, "electron_affinity": 1.79}, "gap": 5.31}, "HSE06": {"top": {"ionisation_energy": 7.08, "electron_affinity": 1.86}, "bottom": {"ionisation_energy": 7.08, "electron_affinity": 1.87}, "gap": 5.22}}, "change_in_the_crystal's_ionisation_energy_from_the_bare_film_as_the_faces'_mean": {"r²SCAN+rVV10": -0.85, "one-shot HSE06": -0.85, "HSE06": -0.83, "methods_agree_on_the_sign": "yes"}}, "r²SCAN+rVV10_structure": {"about": "Coordinations are Hoppe's effective ones, with their weighted bond lengths. An anion's charge is Bader's, with its hydrogens'. A face's anions are those down to 1.2 Å under its outer layer of cations.", "space_group_within_0.05_A": "P-1", "its_cut_leaves_two_like_faces": true, "the_crystal": {"coordination": 6.7, "bond_A": 2.143, "bader_charge_e": 2.67, "anions": ["4 O on 3 cations at 2.10 Å, -1.31 e", "4 O on 4 cations at 2.21 Å, -1.36 e"]}, "layers_of_cations_from_the_top": {"coordination": [6.6, 6.6, 6.6], "bond_A": [2.143, 2.138, 2.143], "bader_charge_e": [2.68, 2.68, 2.68]}, "spacings_between_them_A": [2.846, 2.847], "their_changes_from_the_crystal's_percent": [0.3, 0.3], "each_face's_anions_and_any_foreign_ones_inside": {"top": ["4 O on 3 cations at 2.11 Å, -1.31 e", "2 O on 4 cations at 2.19 Å, -1.36 e", "2 OH on 1 cation at 2.13 Å, -0.70 e", "2 OH on 2 cations at 2.17 Å, -0.70 e", "2 OH2 on 1 cation at 2.40 Å, +0.01 e"], "bottom": ["4 O on 3 cations at 2.11 Å, -1.31 e", "2 O on 4 cations at 2.19 Å, -1.36 e", "2 OH on 1 cation at 2.13 Å, -0.70 e", "2 OH on 2 cations at 2.17 Å, -0.70 e", "2 OH2 on 1 cation at 2.40 Å, +0.01 e"]}, "cell_A": [[7.328, 0.0, 0.0], [-3.15, 6.743, 0.0], [0.0, 0.0, 24.8]], "fractional_positions": {"H": "0.7290 0.4180 0.7181; 0.5119 0.7498 0.7149; 0.5837 0.1962 0.7144; 0.9896 0.0502 0.7088; 0.7674 0.0306 0.7058; 0.2555 0.9178 0.6977; 0.1592 0.5912 0.6917; 0.2275 0.1658 0.6651; 0.0618 0.2989 0.3349; 0.1312 0.8741 0.3081; 0.0337 0.5470 0.3023; 0.5218 0.4339 0.2943; 0.2996 0.4143 0.2911; 0.7059 0.2689 0.2857; 0.7775 0.7145 0.2851; 0.5604 0.0473 0.2819", "O": "0.5892 0.3287 0.7115; 0.9096 0.1272 0.7037; 0.5011 0.8545 0.6942; 0.1455 0.9436 0.6833; 0.0493 0.5460 0.6663; 0.7181 0.6633 0.6478; 0.2614 0.2945 0.6452; 0.6738 0.1618 0.6259; 0.9074 0.9911 0.5940; 0.3042 0.8367 0.5891; 0.8658 0.4907 0.5771; 0.4766 0.5735 0.5704; 0.4401 0.2260 0.5457; 0.0721 0.3180 0.5375; 0.6197 0.9453 0.5266; 0.0326 0.8212 0.5219; 0.2568 0.6435 0.4782; 0.6698 0.5195 0.4734; 0.2173 0.1469 0.4626; 0.8493 0.2388 0.4543; 0.8130 0.8913 0.4296; 0.4234 0.9739 0.4229; 0.9852 0.6279 0.4110; 0.3820 0.4737 0.4060; 0.6154 0.3029 0.3742; 0.0279 0.1704 0.3548; 0.5714 0.8014 0.3523; 0.2405 0.9189 0.3337; 0.1439 0.5213 0.3166; 0.7879 0.6096 0.3059; 0.3796 0.3372 0.2963; 0.7001 0.1364 0.2885", "Zr": "0.9790 0.2921 0.6179; 0.5601 0.3804 0.6168; 0.0148 0.7761 0.6132; 0.5825 0.8449 0.6113; 0.3506 0.9585 0.5082; 0.9092 0.0280 0.5023; 0.3803 0.4370 0.4978; 0.9389 0.5063 0.4919; 0.7069 0.6198 0.3888; 0.2745 0.6886 0.3867; 0.7292 0.0844 0.3832; 0.3103 0.1727 0.3822"}}, "run_times": ["a crystal's r²SCAN+rVV10 relaxation in VASP, with steps from PET-MAD, 10 runs (12 to 24 atoms): 274 to 1,537 s each on 16 vCPUs (AMD EPYC, Intel Xeon).", "a search of the faces with the learned potential PET-MAD, 5 runs (36 to 60 atoms): 148 to 1,012 s each on 16 vCPUs (AMD EPYC, Intel Xeon).", "a film's r²SCAN+rVV10 relaxation in VASP, with steps from PET-MAD, 4 runs (36 to 60 atoms): 484 to 1,554 s each on 16 vCPUs (AMD EPYC).", "relaxations with the learned potential PET-MAD, 3 runs (36 to 60 atoms): 38 to 85 s each on 8 vCPUs (AMD EPYC, Intel Xeon).", "a film's single points in VASP, in r²SCAN+rVV10, r²SCAN, PBEsol and the LDA, with Bader's charges by critic2, 2 runs (36 to 60 atoms): 745 to 853 s each on 16 vCPUs (AMD EPYC).", "a film's one-shot HSE06 single point in VASP, after one in r²SCAN+rVV10, 2 runs (36 to 60 atoms): 390 to 766 s each on 16 vCPUs (AMD EPYC, Intel Xeon).", "a film's HSE06 single point in VASP, after one in r²SCAN+rVV10, 2 runs (36 to 60 atoms): 3,298 to 4,127 s each on 32 vCPUs (AMD EPYC).", "a crystal's single points in VASP, in r²SCAN+rVV10, r²SCAN, PBEsol and the LDA, with Bader's charges by critic2 (12 atoms): 274 s on 8 vCPUs (AMD EPYC).", "a crystal's one-shot HSE06 single point in VASP, after one in r²SCAN+rVV10, 2 runs (12 atoms): 165 to 197 s each on 8 vCPUs (AMD EPYC, Intel Xeon).", "a crystal's HSE06 single point in VASP, after one in r²SCAN+rVV10, 2 runs (12 atoms): 995 to 1,148 s each on 32 vCPUs (AMD EPYC, Intel Xeon).", "a crystal's single points in VASP, in r²SCAN+rVV10, r²SCAN, PBEsol and the LDA, with Bader's charges by critic2 (12 atoms): 179 s on 16 vCPUs (AMD EPYC).", "a crystal's r²SCAN+rVV10 relaxation in VASP, with steps from PET-MAD, 2 runs (12 atoms): 330 to 446 s each on 8 vCPUs (Intel Xeon).", "a molecule's r²SCAN+rVV10 relaxation in VASP, and its single points in the other functionals (3 atoms): 457 s on 16 vCPUs (AMD EPYC)."]}